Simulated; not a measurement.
{"formula": "HfCu2", "space_group": "I4/mmm", "property": "relaxed structure and formation energy", "method": {"name": "r²SCAN", "program": "dft", "known_error": "On alloys and other crystals with few anions or none in our tests, it missed measured formation enthalpies by 0.05 eV per atom and volumes by 1.5% on average. Its competing phases and elements may have used any of our builds. Put on one zero, their energies agreed within 0.13 meV per atom in nine of ten, but about one magnetic run in fifty ended in another state."}, "notes": ["A learned potential took the relaxation's first steps, and DFT finished it. No distortion of lower symmetry was looked for, except any that an order of spins or orbitals brings, so the crystal may be unstable against one.", "The values with spin–orbit coupling rest on a further run, with no atom moved. All the others leave it out.", "The hull is built from a list of measured and predicted phases of these elements, in the same method. Most of those were relaxed by a learned potential and then loosely by DFT, which in a few left the potential's cell as it was.", "In our tests the cohesive energies of 22 transition metals missed by 0.4 eV per atom on average, and a compound carries its elements' errors in proportion.", "The states at the Fermi level are averaged over about 0.1 eV.", "The formation energy is relative to hcp Hf and fcc Cu."], "structure": {"cell": {"a": 3.259, "c": 8.379}, "sites": [["Hf", "2a", 0, 0, 0], ["Cu", "4e", 0, 0, 0.3214]], "relaxed_in": "r²SCAN", "before_relaxation": {"source": "a calculated one from the Alexandria database", "space_group": "I4/mmm", "cell": {"a": 3.294, "c": 8.427}, "sites": [["Hf", "2a", 0, 0, 0], ["Cu", "4e", 0, 0, 0.3224]]}}, "values": {"formation_energy_eV_per_atom": -0.121, "energy_above_hull_meV_per_atom": 60, "cohesive_energy_eV_per_atom": 4.84, "band_gap_eV": 0.0, "states_at_fermi_level_per_eV_per_atom": 0.47, "unenhanced_sommerfeld_coefficient_mJ_per_K2_per_mol_of_atoms": 1.1, "density_g_per_cm3": 11.4, "volume_Å3_per_atom": 14.84, "magnetic_order": "none", "formation_energy_with_spin_orbit_eV_per_atom": -0.123, "band_gap_with_spin_orbit_eV": 0.0, "states_at_fermi_level_with_spin_orbit_per_eV_per_atom": 0.48, "dimensions_of_bonding": 3, "is_polar": false, "nearest_neighbours_Å": {"Cu–Cu": 2.6, "Hf–Cu": 2.69}, "neighbours": {"Hf": "10 Cu (2 at 2.69 and 8 at 2.75 Å) and 4 Hf at 3.26 Å", "Cu": "5 Cu (4 at 2.60 and 1 at 2.99 Å) and 5 Hf (1 at 2.69 and 4 at 2.75 Å)"}, "lowest_mixture_of_other_formulas": [{"formula": "Hf7Cu10", "space_group": "Cmce", "share_of_atoms": 0.586, "formation_energy_eV_per_atom": -0.19, "structure_is_from": "the Materials Project"}, {"formula": "Hf2Cu7", "space_group": "C2/m", "share_of_atoms": 0.414, "formation_energy_eV_per_atom": -0.168, "structure_is_by_analogy": true}], "energy_above_that_mixture_meV_per_atom": 60}, "notes_on_the_results": {"notes": ["Another structure of this formula, one from Alexandria in space group P6/mmm, lies 18 meV per atom below the crystal. That structure has a formation energy of −0.139 eV per atom and 14.8 Å³ per atom, and is listed with 3 atoms in its primitive cell. On its own mesh of k-points, that structure's gap is zero in r²SCAN.", "The relaxed crystal is itself among the listed phases, one built by analogy.", "No lower state came from starting with parallel or opposed spins."]}, "run_times": {"relaxation_and_ground_state": ["The learned potential PET-MAD, first guess at the structure, which DFT may not use (3 atoms): 13 s on 4 vCPUs (Intel Xeon).", "r²SCAN single point, 9 runs: from 5 s (3 atoms, 200 k-points, spin-polarised) to 33 s (6 atoms, 512 k-points, spin-polarised, light settings) on 4 vCPUs (Intel Xeon), summing to 2.0 min.", "r²SCAN relaxation (3 atoms, 864 k-points, 6 steps): 10 s on 4 vCPUs (Intel Xeon).", "r²SCAN relaxation (3 atoms, 4,800 k-points, 5 steps): 6 s on 16 vCPUs (AMD EPYC).", "r²SCAN single point with band energies (3 atoms, 972 k-points, bands at 387 k-points): 13 s on 4 vCPUs (Intel Xeon).", "r²SCAN single point with density of states (3 atoms, 3,087 k-points): 16 s on 4 vCPUs (Intel Xeon).", "r²SCAN+SOC single point with density of states (3 atoms, 3,087 k-points): 22 s on 16 vCPUs (Intel Xeon).", "Together these used 19 vCPU-minutes."]}}